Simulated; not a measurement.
{"formula": "Cu2MgO4", "space_group": "R3m", "property": "plasma frequency and Fermi velocity", "method": {"name": "r²SCAN", "program": "The DFT code and BoltzTraP2 26.3.1", "known_error": "In our tests on 28 metals, its plasma frequencies missed the measured ones by 13% in the median and were mostly too high, most of all in the magnets Fe and FeSn, at 1.7 and 2.6 times the measured."}, "notes": ["BoltzTraP2 interpolated the bands from 534 irreducible k-points. The sums over the Fermi surface are at 300 K, without spin–orbit coupling, averaged over magnetic domains. The plasma frequency is Drude's, unscreened. All electrons are taken to have one mean free path λ, which isn't calculated. Correlations that make electrons heavier are left out.", "These are the figures of the magnetic order that is given, and can change much with that order.", "The remaining notes are on the crystal's structure and ground state.", "Without a U, r²SCAN can turn an insulating oxide or halide with moments into a metal.", "r²SCAN can give a metal moments that are too large, or that the real one lacks, and can choose the wrong order."], "caution": "Some of these results are doubtful; see the notes after them.", "values": {"plasma_frequency_eV": 0.88, "rms_fermi_velocity_1e5_m_per_s": 1.17, "resistivity_times_mean_free_path_1e-16_ohm_m2": 80.7, "lowest_plasma_frequency_eV": 0.67, "highest_plasma_frequency_eV": 0.97, "resistivity_times_mean_free_path_along_best_axis_1e-16_ohm_m2": 67.1, "resistivity_times_mean_free_path_along_worst_axis_1e-16_ohm_m2": 136}, "structure": {"cell": {"a": 5.854, "c": 14.271}, "sites": [["Cu", "3a", 0, 0, 0], ["Cu", "9b", 0.165, 0.835, 0.4535], ["Mg", "3a", 0, 0, 0.2377], ["Mg", "3a", 0, 0, 0.6191], ["O", "3a", 0, 0, 0.3781], ["O", "3a", 0, 0, 0.864], ["O", "9b", 0.1559, 0.8441, 0.7108], ["O", "9b", 0.181, 0.819, 0.1957]], "relaxed_in": "r²SCAN", "starting_structure": "a calculated one from the Materials Project"}, "ground_state": {"method": "r²SCAN", "program": "dft", "energy_above_hull_meV_per_atom": 74, "magnetic_order": "antiferromagnetic"}, "notes_on_the_results": {"notes": ["The plasma frequency is 0.97 eV in the ab plane and 0.67 along c, with a root mean square of 0.88. On their own k-mesh, these sums have 0.22 states per eV and atom at the Fermi level.", "The resistivity times λ is 67.1 × 10⁻¹⁶ Ω m² in the ab plane and 136 along c, with a harmonic mean of 80.7.", "In this method it has few carriers, whose number rests on a slight overlap of the bands, so these figures are only rough.", "The remaining notes are on the crystal's structure and ground state.", "Another structure of this formula, one from the Materials Project in space group I4_1/a, lies 62 meV per atom below the crystal.", "In its magnetic order, a distortion strains the crystal by up to 1.5% and shifts atoms by up to 0.05 Å, which is averaged out in the structure that is given."]}, "run_times": {"this_property": ["r²SCAN single point with band energies, 6 runs (28 atoms, 392 k-points, spin-polarised): from 91 s (bands at 84 k-points) to 3.4 min (bands at 320 k-points) on 16 vCPUs (AMD EPYC), summing to 15 min.", "BoltzTraP2, band interpolation and Boltzmann transport, 3 runs (28 atoms, 12 bands): from 4 s (84 irreducible k-points) to 6 s (534 irreducible k-points) on 4 vCPUs (AMD EPYC), summing to 15 s.", "Together these used 4.1 vCPU-hours."]}}